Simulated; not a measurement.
{"formula": "Sr2Ag3GaGe4", "space_group": "P-4m2", "property": "orbital make-up of the electronic states", "method": {"name": "r²SCAN, with Löwdin's projections of the states", "program": "our DFT code", "known_error": "In our tests on 61 crystals, our DFT code and VASP agreed within 0.05 eV on a centre and 1 point on a share nine times in ten, but another choice of orbitals often changes a share by 10 to 60% of itself, and typically moves a centre by 0.1 eV, or by 0.3 for an early metal's d and 0.7 for a metal's p."}, "notes": ["Our DFT code projects the states on free atoms' orbitals, made orthogonal by Löwdin's method, and our own script averages over energy, so counts and shares are approximate.", "A shell's centre is the mean energy of the middle 80% of its filled states, over all its element's atoms, and its marks are the means around their 10% and 90% points. Its count includes its share of the bonds, so a formally empty shell has one too.", "Energies are from the Fermi level, and states are counted down to −12 eV, or −17 for Ga 4s, Ga 4p, Ge 4s and Ge 4p. A shell may have gaps between its marks, so its centre is a mean and needn't be a level. Weight in a distant band can pull a mark far out, and the centre too.", "Densities of states are of both spins, and are converged to about 5%, except beside narrow peaks and in dips. Those at the Fermi level are averaged over about 0.1 eV, so beside a steep edge they take in its tail.", "The rest of the states lies in shells that aren't named, such as most elements' outer s, or in no orbital, as between the atoms. Most metals' empty p shells aren't projected on, so their neighbours' counts and shares take in part of that weight.", "The empty d shell of Sr is projected on for the shares, and not for the counts.", "The d shell of Sr is wide enough to take in part of the neighbours' states, so its weight at the Fermi level can be too high."], "values": {"filled_shells": {"Ag 4d": {"electrons_per_atom": 9.8, "centre_eV": -5.32, "lower_mark_eV": -6.1, "upper_mark_eV": -4.1}, "Ga 4s": {"electrons_per_atom": 1.2, "centre_eV": -6.79, "lower_mark_eV": -10.3, "upper_mark_eV": -2.8}, "Ga 4p": {"electrons_per_atom": 2.2, "centre_eV": -4.1, "lower_mark_eV": -9.3, "upper_mark_eV": -1.2}, "Ge 4s": {"electrons_per_atom": 1.6, "centre_eV": -8.38, "lower_mark_eV": -10.5, "upper_mark_eV": -2.9}, "Ge 4p": {"electrons_per_atom": 3.2, "centre_eV": -2.77, "lower_mark_eV": -6.4, "upper_mark_eV": -0.5}}, "states_at_the_fermi_level_per_eV_per_atom": 0.3, "mean_states_per_eV_per_atom_in_ranges_from_the_fermi_level": {"−1.5 to 0 eV": 0.42, "−0.3 to 0 eV": 0.36, "0 to 0.3 eV": 0.27, "0 to 1.5 eV": 0.24}, "shares_at_the_fermi_level_percent": {"Ge 4p": 57, "Sr 4d": 16, "Ag 4d": 8, "Ge 4s": 5, "Ga 4p": 3, "Ga 4s": 2, "the rest": 8}, "states_at_the_fermi_level_per_eV_per_atom_of_its_element": {"Sr 4d": 0.25, "Ag 4d": 0.085, "Ga 4s": 0.075, "Ga 4p": 0.089, "Ge 4s": 0.039, "Ge 4p": 0.43}}, "structure": {"cell": {"a": 4.344, "c": 11.415}, "sites": [["Sr", "2g", 0, 0.5, 0.2502], ["Ag", "1a", 0, 0, 0], ["Ag", "2g", 0, 0.5, 0.6383], ["Ga", "1b", 0.5, 0.5, 0], ["Ge", "1c", 0.5, 0.5, 0.5], ["Ge", "1d", 0, 0, 0.5], ["Ge", "2g", 0, 0.5, 0.8643]], "relaxed_in": "r²SCAN", "starting_structure": "a calculated one from the Alexandria database"}, "ground_state": {"method": "r²SCAN", "program": "our DFT code", "energy_above_hull_meV_per_atom": 63, "magnetic_order": "none"}, "notes_on_the_results": {"notes": ["Within 1.5 eV of the Fermi level the density of states, per eV and atom and averaged over about 0.1 eV, is highest (0.59) at the lower end of that range. Within 1.5 eV of the Fermi level it is lowest (0.14) at +0.75 eV."]}, "run_times": {"this_property": ["Our DFT code, r²SCAN single point with density of states, 2 runs (10 atoms, 192 k-points, 1,350-point k-mesh for the density of states): 28 to 33 s each on 16 vCPUs (AMD EPYC).", "Of these, the runs added for the analysis of the shells (methods run: r²SCAN) used 8.8 vCPU-minutes.", "Of these, the runs added for the analysis of the Fermi level (methods run: r²SCAN) used 7.5 vCPU-minutes.", "A calculation may also rest on runs that weren't added for it."]}}